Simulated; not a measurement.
{"formula": "IrBiP", "space_group": "P2_1/c", "property": "elastic stiffness", "method": {"name": "r²SCAN, from the stresses under strains of about 1% with the atoms relaxed, at 0 K", "program": "dft", "known_error": "In our tests of r²SCAN on semiconductors and insulators without moments, the bulk modulus was typically 6% from the measured one (167 crystals), and the shear modulus 4%, mostly too high (57). The strained cells have tetrahedra with Blöchl's correction."}, "notes": ["The constants are the independent ones, in Voigt's notation, with x along a and y in the plane of a and b.", "The first three moduli are a polycrystal's, as Hill's means of Reuss's and Voigt's bounds, and they give the sound speeds and the Debye temperature. The hydrostatic bulk modulus is a single crystal's, in the limit of zero pressure. The minimum conductivity is Cahill's estimate of what vibrations alone would carry in the same solid fully disordered, at high temperature, and isn't the crystal's.", "An elastically stable crystal can still have unstable vibrations.", "The values leave out spin–orbit coupling.", "The remaining notes are on the crystal's structure and ground state.", "Without spin–orbit coupling, the gap in r²SCAN of a compound of Pb, Bi or Po can be far wider than the real one, as it is in PbTe and Bi₂Te₃."], "structure": {"cell": {"a": 6.415, "b": 6.31, "c": 6.387, "beta": 112.63}, "sites": [["Ir", "4e", 0.1953, 0.0253, 0.2001], ["Bi", "4e", 0.3444, 0.6243, 0.1426], ["P", "4e", 0.1435, 0.14, 0.8321]], "relaxed_in": "r²SCAN", "starting_structure": "a calculated one from the Open Quantum Materials Database"}, "values": {"bulk_modulus_GPa": 143, "shear_modulus_GPa": 88.7, "young_modulus_GPa": 220, "poisson_ratio": 0.24, "elastically_stable": true, "elastic_constants_GPa": {"C11": 248, "C12": 80.6, "C13": 77.6, "C22": 315, "C23": 73.0, "C33": 267, "C44": 82.8, "C55": 76.7, "C66": 100, "C15": 10.9, "C25": -22.3, "C35": -18.6, "C46": -25.4}, "density_g_per_cm3": 12.0, "hydrostatic_bulk_modulus_GPa": 141, "bulk_modulus_bounds_GPa": [141, 144], "shear_modulus_bounds_GPa": [85.4, 91.9], "universal_anisotropy_index": 0.4, "bulk_over_shear_modulus": 1.61, "young_moduli_along_x_y_z_GPa": [209, 273, 230], "linear_compressibilities_along_x_y_z_per_TPa": [2.56, 1.99, 2.52], "longitudinal_sound_speed_km_per_s": 4.66, "transverse_sound_speed_km_per_s": 2.71, "mean_sound_speed_km_per_s": 3.01, "debye_temperature_K": 331, "minimum_lattice_thermal_conductivity_W_per_m_K": 0.76}, "ground_state": {"method": "r²SCAN", "program": "dft", "energy_above_hull_meV_per_atom": 9, "magnetic_order": "none"}, "run_times": {"this_property": ["r²SCAN relaxation in a fixed cell for the elastic constants, 8 runs (12 atoms, 11×11×11 k-mesh): from 59 s (6 steps) to 1.9 min (5 steps) on 16 vCPUs (AMD EPYC), summing to 11 min."]}}